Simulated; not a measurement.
{"formula": "La9Sn3C2", "space_group": "P-3m1", "property": "magnetic ground state among collinear orders", "method": {"name": "r²SCAN", "program": "dft", "known_error": "On metals with no moment on V to Ni or in an f shell in our tests, it told rightly whether a magnet has a net moment or is an antiferromagnet in 4 of 7, gave moments to 7 of 18 that have no magnetic order, and made weak magnets' moments several times too large. Its competing phases and elements may have used any of our builds. Put on one zero, their energies agreed within 0.13 meV per atom in nine of ten, but about one magnetic run in fifty ended in another state."}, "notes": ["The moments are spins alone, and a site's is that within a sphere whose radius is about 0.4 of its atom's shortest bond.", "A label such as La2 counts that element's sites, in the structure's order.", "The values with spin–orbit coupling rest on a further run, with no atom moved and the spins started along c. All the others leave it out.", "The polarisation is averaged over about 0.1 eV.", "r²SCAN can give a metal moments that are too large, or that the real one lacks, and can choose the wrong order."], "caution": "Some of these results are doubtful; see the notes after them.", "structure": {"cell": {"a": 7.296, "c": 8.92}, "sites": [["La", "3e", 0.5, 0, 0], ["La", "6i", 0.1696, 0.8304, 0.3316], ["Sn", "1a", 0, 0, 0], ["Sn", "2d", "1/3", "2/3", 0.6663], ["C", "2d", "1/3", "2/3", 0.1803]], "relaxed_in": "r²SCAN", "starting_structure": "a calculated one from the Alexandria database"}, "values": {"magnetic_order": "ferromagnetic", "kind_of_order_is_decided_in_this_method": false, "net_moment_μB_per_formula_unit": 1.73, "magnetisation_T": 0.049, "site_moments_μB": {"La2": 0.06}, "spin_polarisation_at_fermi_level_percent": 1, "with_spin_orbit": {"net_spin_moment_μB_per_formula_unit": 1.76}, "without_it_on_the_same_k_points": {"net_spin_moment_μB_per_formula_unit": 1.72}, "list_of_orders": [{"order": "parallel spins", "energy_meV_per_magnetic_atom": 0}, {"order": "no moments", "energy_meV_per_magnetic_atom": 26}]}, "ground_state": {"method": "r²SCAN", "program": "dft", "energy_above_hull_meV_per_atom": 0}, "notes_on_the_results": {"notes": ["By their coarse meshes of k-points, the list's energies can be several meV off.", "The magnetic order is undecided, since a rougher run with opposed spins, which are slight within the atomic spheres, ended near or below parallel spins and wasn't followed up. The values are for the lowest of the other states.", "No state is clearly lower than this one, of those found from seven collinear starts. The list's distances and energies, per magnetic atom, are from rougher runs with fewer k-points, on the structure relaxed from parallel spins. With the two compared states relaxed and with the full k-points, the best other state lies 21 meV per magnetic atom higher. Most of the moment lies outside the spheres of the atoms that count as magnetic, so these energies aren't couplings between those atoms' spins. One rougher run, whose opposed spins are slight within the atomic spheres, ended 0.2 meV per magnetic atom below parallel spins, and isn't counted among the other states. So parallel spins may lead by less or not at all. The atoms that count as magnetic here are 2/3 of the La."]}}